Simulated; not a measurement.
{"formula": "CoSn2V3(PO4)6", "space_group": "P1", "property": "refractive index and optical absorption", "method": {"name": "r²SCAN+U by independent particles, moved to HSE06's gap, without excitons, local fields, phonons or spin–orbit coupling", "program": "dft", "known_error": "We have no test on magnets, and in our tests on 54 other crystals with direct gaps over 1.2 eV, it missed the refractive index measured below the gap by 3% on average."}, "notes": ["HSE06 can hold up moments and open a false gap in a compound that is really a metal, as many with one d electron or a mixed valence are.", "The onsets share the error of HSE06's gap. In our tests on 44 magnetic insulators of 3d metals, HSE06 missed the measured gap, mostly an edge of absorption, by 0.7 eV on average, and was usually too wide.", "The remaining notes are on the crystal's structure and ground state.", "In our tests on oxides, the gap in r²SCAN with a U missed measured ones by 0.5 eV on average, and was about as often too wide as too narrow.", "r²SCAN+U can choose the wrong magnetic order, or give one to a crystal that really has none.", "With a U, an order of the d orbitals can distort a crystal far more than it really does."], "caution": "Some of these results are doubtful; see the notes after them.", "structure": {"cell": {"a": 8.246, "b": 8.283, "c": 9.04, "alpha": 117, "beta": 90.33, "gamma": 119.73}, "sites": [["Co", "1a", 0, 0, 0], ["Sn", "1a", 0.1412, 0.2705, 0.3983], ["Sn", "1a", 0.6866, 0.3466, 0.017], ["V", "1a", 0.3063, 0.6125, 0.9123], ["V", "1a", 0.5209, 0.0242, 0.5324], ["V", "1a", 0.8117, 0.6165, 0.4338], ["P", "1a", 0.1277, 0.8078, 0.2226], ["P", "1a", 0.2069, 0.8262, 0.726], ["P", "1a", 0.4183, 0.5381, 0.2197], ["P", "1a", 0.6219, 0.5221, 0.7227], ["P", "1a", 0.6921, 0.1009, 0.2219], ["P", "1a", 0.9153, 0.1065, 0.7224], ["O", "1a", 0.0308, 0.6697, 0.5561], ["O", "1a", 0.1178, 0.3034, 0.7623], ["O", "1a", 0.1355, 0.6399, 0.0611], ["O", "1a", 0.143, 0.99, 0.2029], ["O", "1a", 0.1982, 0.0056, 0.8692], ["O", "1a", 0.201, 0.6701, 0.7813], ["O", "1a", 0.2162, 0.3502, 0.1983], ["O", "1a", 0.2809, 0.9123, 0.3889], ["O", "1a", 0.3944, 0.9156, 0.6771], ["O", "1a", 0.4154, 0.5597, 0.0601], ["O", "1a", 0.4784, 0.5875, 0.7698], ["O", "1a", 0.484, 0.7452, 0.3899], ["O", "1a", 0.5125, 0.9284, 0.0641], ["O", "1a", 0.5303, 0.287, 0.6761], ["O", "1a", 0.5704, 0.4825, 0.2332], ["O", "1a", 0.6482, 0.5219, 0.5463], ["O", "1a", 0.6549, 0.1302, 0.3926], ["O", "1a", 0.7606, 0.141, 0.6686], ["O", "1a", 0.7671, 0.3252, 0.2395], ["O", "1a", 0.8167, 0.6718, 0.8597], ["O", "1a", 0.8586, 0.0628, 0.2005], ["O", "1a", 0.8773, 0.0756, 0.8732], ["O", "1a", 0.8893, 0.9073, 0.5578], ["O", "1a", 0.9253, 0.6794, 0.2472]], "relaxed_in": "r²SCAN+U (U = 2.3 eV on Co and 1 eV on V)", "starting_structure": "a calculated one from the Alexandria database"}, "values": {"refractive_index_at_long_wavelengths": 1.94, "electronic_permittivity": 3.75, "refractive_index_at_589_nm": 2.05, "refractive_index_at_589_nm_by_polarisation": {"at 21° from a": 1.99, "nearly perpendicular to the ac plane": 2.04, "at 20° from c": 2.13}, "birefringence_at_long_wavelengths": 0.085, "birefringence_at_589_nm": 0.138, "abbe_number": null, "onset_of_direct_absorption_at_1_per_μm_eV": 2.38, "onset_above_band_gap_eV": 0.35, "onset_of_direct_absorption_at_10_per_μm_eV": 3.54, "direct_absorption_at_589_nm_per_μm": 0, "efficiency_of_an_ideal_solar_cell_0.5_μm_thick_by_direct_absorption_percent": 11.0}, "ground_state": {"method": "r²SCAN+U", "program": "dft", "energy_above_hull_meV_per_atom": 76, "magnetic_order": "ferromagnetic", "kind_of_order_is_decided_in_this_method": false}, "notes_on_the_results": {"notes": ["Every transition is moved up by 1.47 eV, which makes the least direct gap 2.37 eV, as in HSE06. The band gap in HSE06 is 2.03 eV, and without a phonon or the flip of a spin nothing is absorbed between the two.", "The transition across r²SCAN+U's least direct gap, at Γ, is weak: its Kane energy 2|p|²/m is 0.01 eV, as a mean over polarisations. The first transition at that point whose mean Kane energy is 1 eV or more lies 2.93 eV higher.", "The polarisations' onsets lie close together: their spread, from where one reaches 1 per μm to where all do, is 0.04 eV.", "Up to 9 eV, the mean ε₂, smoothed by 0.1 eV, has peaks of 0.64 at 2.6 eV, 1.5 at 3.6 eV, 2.1 at 5.4 eV and 3.5 at 7.2 eV.", "The mean index doesn't rise from 656 nm to 486, where it is 2.02 and 1.98, so it has no Abbe number.", "Sunlight (AM1.5G) offers 14.0 mA/cm² above the band gap of 2.03 eV, of which a film 500 nm thick on a mirror, with no reflection at its front, absorbs 7.0 by direct transitions. With only the radiative loss of a perfect absorber with that gap, a film's efficiency would be 11.0%. That is as uncertain as the absorption near the edge.", "The shift exceeds the gap that it corrects, so the strength of the absorption near the edge is uncertain. Where that absorption is strong, the index is uncertain too, even at long wavelengths. In a magnet one shift for all transitions is crude, and those within an ion's own shell, which colour many such crystals, are missing.", "The remaining notes are on the crystal's structure and ground state.", "The crystal's relaxation began in space group R3 with 36 atoms in the primitive cell, and didn't keep that symmetry.", "The magnetic order is undecided, since the lowest states are too close to rank with confidence."]}, "run_times": {"this_property": ["HSE06 single point with band energies (36 atoms, 3×3×3 k-mesh, bands at 8 k-points, spin-polarised): 3.2 min on 32 vCPUs (AMD EPYC).", "r²SCAN+U single point with independent-particle optics (36 atoms, 80 k-points, 40-point k-mesh for the optics, 253 bands, k·p interpolation between the k-points, spin-polarised): 4.0 min on 16 vCPUs (AMD EPYC).", "r²SCAN+U single point with independent-particle optics (36 atoms, 80 k-points, 1 k-point for the optics, 66 empty bands, spin-polarised): 6.5 min on 16 vCPUs (AMD EPYC).", "Together these used 4.5 vCPU-hours."]}}